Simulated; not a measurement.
{"formula": "LaPdPt4", "space_group": "F-43m", "property": "optical response and colour of a metal", "method": {"name": "r²SCAN", "program": "dft", "known_error": "In our tests on 21 metals, its reflectance near 633 nm missed the measured one by 4 percentage points in the median, but by 19 to 28 in copper, TiN and AuAl₂, and in an earlier test by 38 in VN."}, "notes": ["The spectrum is that of independent particles, without local fields or spin–orbit coupling. The free electrons' damping isn't calculated, but taken as 0.1 eV. The transitions between bands are smeared by 0.1 eV, and their lifetimes, which would smooth peaks and dips, are left out.", "A reflectance is a flat surface's at normal incidence, and the colour is that of its mirror reflection in daylight. They and ε are means over polarisations. The film is free-standing and has that mean ε, and the sunlight is AM1.5G. The sphere is far smaller than the wavelength, and a value for a range is a mean over photon energy. The dip is the lowest clear local minimum from 390 to 750 nm, and its place is only rough.", "r²SCAN misplaces the f levels of La, so the transitions from or to them are unreliable.", "The lowest plasmon is taken as the first energy at which ε₁ rises through zero with an ε₂ under 2, or under 5 if that zero is sharp. The strongest peak of energy loss can lie far higher. Over 8 eV ε₁ often grazes zero, so the plasmon can be many eV wide, and another zero could have counted. Its energy hasn't been tested against measurement."], "values": {"unscreened_plasma_energy_of_free_electrons_eV": 3.88, "lowest_plasmon_eV": 9.99, "interband_onset_eV": null, "reflectance_percent": {"450 nm": 61, "550 nm": 64, "633 nm": 58, "650 nm": 57}, "permittivity_at_633_nm": {"ε1": 0.72, "ε2": 26}, "dip_in_reflectance": {"wavelength_nm": 660, "reflectance_percent": 57}, "interband_ε2": {"0.5 eV": 81, "0.75 eV": 53, "1 eV": 54, "1.25 eV": 31, "1.5 eV": 28, "2 eV": 27, "3 eV": 11, "5 eV": 11}, "colour_CIELAB": {"L*": 83, "a*": -5, "b*": 1, "C*": 5}, "sunlight_absorbed_by_an_opaque_piece_percent": 37, "daylight_through_a_10_nm_film_percent": 16, "absorption_of_a_small_sphere_in_water_um2_per_um3": {"400 to 700 nm": 15, "700 to 1350 nm": 4.5}, "mean_interband_ε2_from_800_to_2500_nm": 46}, "structure": {"cell": {"a": 7.591}, "sites": [["La", "4a", 0, 0, 0], ["Pd", "4c", 0.25, 0.25, 0.25], ["Pt", "16e", 0.6245, 0.6245, 0.6245]], "relaxed_in": "r²SCAN", "starting_structure": "a calculated one from the Alexandria database"}, "ground_state": {"method": "r²SCAN", "program": "dft", "energy_above_hull_meV_per_atom": 61, "magnetic_order": "none"}, "notes_on_the_results": {"notes": ["The mean ε₁ first rises through zero at 0.81 eV, but with an ε₂ of 56 that is too damped to count as a plasmon. The lowest zero that is sharp, or has little loss, is the plasmon at 9.99 eV.", "Up to 8 eV, the mean ε₂ of the transitions between bands has a local peak of 11 at 5.0 eV. It is already over 1 at 0.3 eV, the lowest energy that is looked at, so no onset is given. A clear window, in which it stays under 1 just above the plasmon, is looked for only where the plasmon lies under 5 eV.", "Between 0.5 and 5 eV, a small sphere of it in water absorbs with its most prominent peak at 4.00 eV, where its cross-section for each volume is 48 μm² per μm³ and ε is −0.09 + 7.3i. The sphere's plasmon needs ε₁ near −3.5 and a small ε₂.", "The remaining notes are on the crystal's structure and ground state.", "The crystal lies 61 meV per atom above another structure of this formula, one built by analogy with a form of CePdPt₄, in space group P-6m2."]}, "run_times": {"this_property": ["r²SCAN single point with independent-particle optics (6 atoms, 8×8×8 k-mesh, 122 bands, k·p interpolation between the k-points): 60 s on 4 vCPUs (Intel Xeon)."]}}